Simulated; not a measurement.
{"step": "Pt(CH2)(CH3)2(Cp)* → Pt(CH3)2(Cp)* + CH2*", "abbreviations": {"Cp": "cyclopentadienyl, C5H5"}, "face": "PtSi(011)", "about": "Part of a network of reactions for the thermal atomic layer deposition of PtSi on itself. The slab was cut from the crystal at rev-vdW-DF2's lattice (a = 5.657, b = 3.626, c = 5.967 Å), and is 8.2 Å thick, with its lowest 50% of atoms held and Si outermost. In rev-vdW-DF2 it had the lowest surface energy of 37 endings of 9 low-index faces that aren't polar, each in its smallest cell, at chemical potentials midway between those of the film's equilibria with its two neighbouring solids. In rev-vdW-DF2's tests of this slab with Cl, CO and an adatom, a finer k-mesh than the energies' moved an energy of adsorption by up to 0.02 eV (1.4%), and more held layers by 0.11 eV (9.7%), where the percentages are of those energies' mean size.", "method": "Plane-wave PAW DFT in our DFT code. rev-vdW-DF2 made the structures and vibrations, from starts that learned potentials proposed, and r²SCAN+rVV10, optB88-vdW and RPBE are single points on those structures. optB88-vdW is close kin to rev-vdW-DF2, so their agreement shows little, and RPBE has no dispersion, so it binds large fragments too weakly. A star marks what is adsorbed. Each fragment is alone in its cell on a clean face, where a film that grows is crowded and rough. Energies are electronic, with no zero-point energy unless they say so. The slab is Pt48Si48, with its lowest 48 atoms held, in a cell of 1.58 nm² by 27.5 Å, with a dipole correction. Its k-mesh is 2×2 shifted for structures and 2×2 shifted for energies, which are extrapolated from a Gaussian smearing of 0.2 eV. Each energy had a search for lower electronic states. rev-vdW-DF2's also tested for a magnet, and the other methods have spin only where it found one. Wavenumbers are with the slab held still, so by the reduced mass the stretch of a bond to one of its atoms is too low, by up to about half where that atom is much the lighter. Reactants and products are each at their lowest found, and apart, from runs that aren't among those timed here. Atoms count as bonded within 1.22 times the sum of their covalent radii plus 0.1 Å, and hollows of different stacking aren't told apart.", "search": "The learned potential PET-MAD began 18 scans and 40 guesses with the bonds half made, and refined the lowest, which it also tried at 24 other places. Another learned potential climbed from 32 copies of the lowest tops. A second search began from a low pose of Pt(CH2)(CH3)2(Cp)* that DFT had relaxed. DFT tried 5 of the lowest paths, and a lower one may exist. Moves between sites and conformers are taken to be faster than the step. One calculator jumped between all these structures, which is the likely cause of any warning on its trajectory's energy.", "known_errors": ["Against 15 barriers of small molecules on Ru, Rh, Ir and NiAl, derived from measurements (three are those of functionals that match molecular beams, one of them RPBE), the mean absolute error was 0.41 eV (46% of the mean size) in rev-vdW-DF2, 0.50 (55%) in r²SCAN+rVV10, 0.35 (39%) in optB88-vdW and 0.16 (18%) in RPBE. On average rev-vdW-DF2 put the 7 from the gas 0.56 eV (77%) too low, the 5 splittings on the surface 0.29 eV (31%) too low and the 3 recombinations 0.28 eV (22%) too high. In rev-vdW-DF2, 29 differences between them of over 0.2 eV (0.87 on average) were 58% off, and 86% had the right sign. So rev-vdW-DF2 missed our pass mark (0.2 eV and 25%, with differences under 50% off and 85% right in sign). RPBE met it. Trends between faces are barely tested. No measured case had a halogen, a precursor or a large ligand, or was on Mo or a silicide.", "In all 26 whole reactions that were checked against tabulated enthalpies (of metal halides, carbonyls and RuO₄), all four methods put the way from the gaseous precursor to the film too far uphill, by a mean 1.6 to 1.9 eV a molecule (47% to 57% of the mean size). Their spread doesn't show this error, and how it's shared among the steps is unknown.", "A random 162 steps were searched again on PET-MAD alone, about three times as hard and from another seed. In rev-vdW-DF2 its top was over 0.1 eV lower (about 14% of a typical barrier) in 24, and that much higher in 11. Only 10 of the lower ones were converged saddles that lead to the products, and those were at most 0.5 eV lower.", "As a test of the program alone, VASP made r²SCAN+rVV10 single points on the same structures for 1099 steps of smaller fragments without spin. Its barriers differed from our DFT code's by a mean 0.004 eV (0.6% of their mean size), and by at most 0.03."], "outcome": "The top is a saddle that was converged on DFT's forces, with a negative curvature along its mode. DFT relaxations from its two sides gave the structures before and after it. Those could stop at 0.05 eV/Å, so either may be a shelf and no true minimum.", "top_above_the_reactants_eV": {"rev-vdW-DF2": 1.11, "r²SCAN+rVV10": 1.15, "optB88-vdW": 1.14, "RPBE": 1.12, "range": "0.04 eV, 4% of their mean size (0.04 eV without RPBE)"}, "reaction_energy_eV": {"rev-vdW-DF2": 0.08, "r²SCAN+rVV10": 0.13, "optB88-vdW": 0.18, "RPBE": 0.25, "range": "0.17 eV, 106% of their mean size (0.10 eV without RPBE)", "signs": "agree"}, "rates": {"about": "By transition-state theory, at kT/h over the highest in free energy of the top and the two sides, with no tunnelling, diffusion or count of equivalent paths. Where two fragments meet, a constant is per site, and is to be multiplied by both coverages. The adsorbate's atoms vibrate harmonically on a rigid slab, with imaginary modes and those under 50 cm⁻¹ raised to that, which understates the entropy of what is loosely bound.", "°C": [200, 300, 400], "forward": {"rev-vdW-DF2_zero_point_change_to_the_top_eV": -0.07, "rev-vdW-DF2_prefactor_over_the_top_at_300_°C_per_s": "1.8e+13", "log10_rate_constant_per_s": {"rev-vdW-DF2": [2.1, 4.1, 5.5], "r²SCAN+rVV10": [1.7, 3.8, 5.3], "optB88-vdW": [1.8, 3.9, 5.3], "RPBE": [2.0, 4.0, 5.5], "range": [0.4, 0.3, 0.2], "range_without_RPBE": [0.4, 0.3, 0.2]}}, "backward": {"rev-vdW-DF2_zero_point_change_to_the_top_eV": -0.09, "rev-vdW-DF2_prefactor_over_the_top_at_300_°C_per_s": "2.6e+13", "log10_rate_constant_per_s": {"rev-vdW-DF2": [3.3, 5.2, 6.5], "r²SCAN+rVV10": [3.4, 5.2, 6.5], "optB88-vdW": [4.1, 5.8, 7.0], "RPBE": [5.0, 6.6, 7.7], "range": [1.7, 1.4, 1.2], "range_without_RPBE": [0.8, 0.6, 0.5]}}}, "in_rev-vdW-DF2": {"apart": {"Pt(CH2)(CH3)2(Cp)*": "Pt to 1 Si; C to 1 Si (×3)", "Pt(CH3)2(Cp)*": "Pt to 2 Pt and 1 Si; C to 1 Si (×2)", "CH2*": "C to 1 Pt and 1 Si"}, "along_the_path": {"before": {"eV_against_the_top_on_the_structures_mesh": -1.11, "parting_Pt1–C2_Å": 2.12, "bonded": "Pt to 1 Si; C to 1 Si (×3)"}, "top": {"eV_against_the_top_on_the_structures_mesh": 0.0, "parting_Pt1–C2_Å": 3.47, "bonded": "Pt to 2 Pt and 1 Si; C to 1 Si (×3)"}, "after": {"eV_against_the_top_on_the_structures_mesh": -0.39, "parting_Pt1–C2_Å": 4.95, "bonded": "Pt to 1 Pt and 1 Si; C to 1 Pt and 1 Si; C to 1 Si (×2)"}}, "at_the_top": {"bonds_to_the_slab_Å": {"Pt1–Si(s)": [2.39], "Pt1–Pt(s)": [3.01, 3.1], "C2–Si(s)": [1.78], "C9–Si(s)": [1.99], "C19–Si(s)": [1.96]}, "own_bonds_Å": {"Pt1–C5": 2.04, "Pt1–C9": 2.44, "Pt1–C13": 2.31, "C13–C15": 1.46, "C15–C17": 1.36, "C17–C19": 1.5, "Pt1–C21": 2.26, "C13–C21": 1.42, "C19–C21": 1.51}, "bader_charge_e": -1.92, "bader_charges_e": {"Pt1": 0.03, "C2": -0.99, "C5": -0.11, "C9": -0.65, "C13": -0.08, "C15": -0.02, "C17": -0.04, "C19": -0.58, "C21": -0.04}, "work_function_eV": {"clean": 5.07, "with_it": 4.23}, "d_band_centre_of_the_bonded_atoms_when_clean_eV": -3.4, "largest_move_of_a_slab_atom_Å": 0.17, "wavenumbers_cm-1": "124i 49 54 75 93 120 131 146 152 163 190 205 212 254 258 279 288 307 426 548 554 586 628 631 661 671 739 747 763 788 793 805 814 880 919 956 968 982 1018 1061 1095 1172 1178 1197 1254 1315 1340 1355 1360 1367 1374 1396 1522 2886 2891 2902 2945 2974 3024 3029 3060 3097 3105 3113 3122 3125", "structure_Å": "Pt1 0.00 0.00 1.69; C2 -1.60 -3.08 1.80; H3 -2.28 -2.29 2.13; H4 -1.36 -3.84 2.55; C5 -1.87 0.72 2.10; H6 -2.06 1.66 1.57; H7 -1.92 0.89 3.19; H8 -2.60 -0.03 1.78; C9 2.04 -1.34 1.69; H10 2.88 -0.68 1.92; H11 1.48 -1.62 2.60; H12 2.42 -2.31 1.31; C13 0.85 1.19 3.48; H14 0.13 0.97 4.26; C15 2.30 1.09 3.67; H16 2.77 0.47 4.42; C17 2.94 1.88 2.77; H18 4.02 1.99 2.66; C19 1.95 2.59 1.89; H20 1.97 3.68 2.06; C21 0.62 2.06 2.37; H22 -0.28 2.65 2.22; Pt(s) -1.07 -1.10 -1.00; Pt(s) 0.39 1.33 -0.98; Si(s) 1.28 -0.90 -0.11; Si(s) -1.26 -3.34 0.07; Si(s) 2.34 2.51 -0.02"}}, "run_times": ["a search for a fragment's poses with the learned potential PET-MAD (118 atoms): 644 s on 16 vCPUs (AMD EPYC).", "a search for a step's saddles with the learned potential PET-MAD, 2 runs (118 atoms): 2,087 to 2,296 s each on 16 vCPUs (AMD EPYC, Intel Xeon).", "rev-vdW-DF2 search for a saddle and its ends in our DFT code, with the learned potential PET-MAD choosing the steps, 2 runs (118 atoms): 1,721 to 2,449 s each on 16 vCPUs (AMD EPYC, Intel Xeon).", "rev-vdW-DF2 relaxation of a slab in our DFT code (96 atoms): 43 s on 16 vCPUs (AMD EPYC).", "rev-vdW-DF2 single point on a slab in our DFT code, with a search for lower electronic states, 3 runs (96 to 118 atoms): 36 to 480 s each on 16 vCPUs (AMD EPYC, Intel Xeon).", "r²SCAN+rVV10 single point on a slab in our DFT code, with a search for lower electronic states, 2 runs (96 to 118 atoms): 139 to 263 s each on 16 vCPUs (AMD EPYC, Intel Xeon).", "optB88-vdW single point on a slab in our DFT code, with a search for lower electronic states, 2 runs (96 to 118 atoms): 39 to 214 s each on 16 vCPUs (AMD EPYC).", "RPBE single point on a slab in our DFT code, with a search for lower electronic states, 2 runs (96 to 118 atoms): 25 to 46 s each on 16 vCPUs (AMD EPYC).", "searches for saddles and their ends with a learned potential, and not DFT (118 atoms): 45 s on one shared H100.", "rev-vdW-DF2 force constants of an adsorbate by finite differences in our DFT code, 4 runs (118 atoms): 1,056 to 2,826 s each on 16 vCPUs (AMD EPYC, Intel Xeon)."]}